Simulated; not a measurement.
{"formula": "YTi2Pt9", "space_group": "P4/mmm", "property": "electric field gradients and quadrupole couplings", "method": {"name": "r²SCAN", "program": "dft", "known_error": "These runs use's own PAW data, which differ from the ground state's."}, "notes": ["The gradients are for atoms at rest. Vzz is the tensor's principal value of largest size. A coupling is the size of eQVzz/h, for the isotope's tabulated quadrupole moment Q (Stone, IAEA, INDC(NDS)-0833, 2021). A site's number counts its element's sites in the structure's order.", "Spin–orbit coupling is left out, which can move the gradients at and beside Pt. In our tests it moved some heavy elements' by next to nothing, and Bi's in Bi₂Se₃ by over half."], "caution": "Some of these results are doubtful; see the notes after them.", "structure": {"cell": {"a": 3.981, "c": 11.928}, "sites": [["Y", "1a", 0, 0, 0], ["Ti", "2g", 0, 0, 0.3353], ["Pt", "1c", 0.5, 0.5, 0], ["Pt", "2e", 0, 0.5, 0.5], ["Pt", "2h", 0.5, 0.5, 0.34], ["Pt", "4i", 0, 0.5, 0.1809]], "relaxed_in": "r²SCAN", "starting_structure": "a calculated one from the Alexandria database"}, "values": {"sites": {"Y": {"Vzz_1e21_V_per_m2": 1.21, "asymmetry": 0.0}, "Ti": {"Vzz_1e21_V_per_m2": -0.56, "asymmetry": 0.0, "isotope": "49Ti", "quadrupole_coupling_size_MHz": 3.35, "highest_NQR_line_MHz": 0.717}, "Pt1": {"Vzz_1e21_V_per_m2": -13.9, "asymmetry": 0.0, "Vzz_axis": "along c"}, "Pt2": {"Vzz_1e21_V_per_m2": -7.26, "asymmetry": 0.22, "Vzz_axis": "at right angles to c"}, "Pt3": {"Vzz_1e21_V_per_m2": -6.74, "asymmetry": 0.0, "Vzz_axis": "along c"}, "Pt4": {"Vzz_1e21_V_per_m2": -8.96, "asymmetry": 0.11, "Vzz_axis": "at right angles to c"}}}, "ground_state": {"method": "r²SCAN", "program": "dft", "energy_above_hull_meV_per_atom": 0, "magnetic_order": "none"}, "notes_on_the_results": {"notes": ["By Löwdin's projections in the DFT code, Pt1's d orbitals hold 9.03 electrons, and dxy + dx²−y² − (dxz + dyz)/2 − dz² is +0.05, with z along the axis of Vzz; Pt2's d orbitals hold 8.97 electrons, and dxy + dx²−y² − (dxz + dyz)/2 − dz² is +0.02, with z along the axis of Vzz; Pt4's d orbitals hold 8.98 electrons, and dxy + dx²−y² − (dxz + dyz)/2 − dz² is +0.02, with z along the axis of Vzz. These counts move charge from anions to cations, so they compare only between sites with like neighbours, and to about 0.03 electron. A positive imbalance makes Vzz more positive, but uneven p orbitals, which aren't counted, often outweigh it.", "The gradient at Pt1, Pt2, Pt3 and Pt4 is what is left of large parts that cancel.", "At Y and Ti, a coarser mesh of k-points may change the gradient by up to a quarter, or by 0.04 × 10²¹ V/m² where it is small.", "We haven't compared a gradient at Pt1, Pt2, Pt3 and Pt4 with measurement, so the known error doesn't cover it."]}, "run_times": {"this_property": ["r²SCAN single point with electric field gradients (12 atoms, 972 k-points): 98 s on 4 vCPUs (Intel Xeon).", "r²SCAN single point with electric field gradients on a coarser k-mesh as a check (12 atoms, 486 k-points): 46 s on 4 vCPUs (Intel Xeon).", "r²SCAN single point (12 atoms, 486 k-points): 36 s on 4 vCPUs (AMD EPYC).", "Together these used 12 vCPU-minutes."]}}